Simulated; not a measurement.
{"formula": "C18H10F12I2N2", "space_group": "P-1", "property": "refractive index and optical absorption", "method": {"name": "r²SCAN+rVV10 by independent particles, moved to HSE06's gap, without excitons, local fields, phonons or spin–orbit coupling", "program": "dft", "known_error": "In our tests on three crystals of molecules or rare-gas atoms the refractive index was 6 to 9% too high, partly because their relaxed cells are denser than the measured ones."}, "notes": ["Local fields, which are strong in a molecule or a molecular ion, would lower the index most along its bonds, and can halve the birefringence. If p, d or f levels of I form a band edge, spin–orbit coupling mixes them, which can shrink the spread between polarisations.", "The onsets rest on HSE06's gap, which is too narrow in such crystals, and leave out excitons, which lower a real edge and so take back much of that error, or reverse it. In our two tests, that gap lay 0.3 and 0.4 eV above the measured edge of absorption.", "Coordinates of k are in the reciprocal axes of the conventional cell.", "The remaining notes are on the crystal's structure and ground state.", "In a crystal of molecules, the gap in r²SCAN+rVV10 was typically 35 to 45% narrower than by G₀W₀ in our tests."], "values": {"refractive_index_at_long_wavelengths": 1.8, "electronic_permittivity": 3.23, "refractive_index_at_589_nm": 1.88, "refractive_index_at_589_nm_by_polarisation": {"at 44° from a": 1.57, "at 26° from c": 1.77, "at 46° from a": 2.24}, "birefringence_at_long_wavelengths": 0.527, "birefringence_at_589_nm": 0.666, "abbe_number": 11, "onset_of_direct_absorption_at_1_per_μm_eV": 3.52, "onset_above_band_gap_eV": 0.0, "onset_of_direct_absorption_at_10_per_μm_eV": 3.52, "direct_absorption_at_589_nm_per_μm": 0, "efficiency_of_an_ideal_solar_cell_0.5_μm_thick_by_direct_absorption_percent": 1.1}, "structure": {"cell": {"a": 5.016, "b": 8.585, "c": 11.926, "alpha": 90.11, "beta": 96.96, "gamma": 90.35}, "sites": [["C", "2i", 0.0006, 0.1931, 0.2019], ["C", "2i", 0.0642, 0.2536, 0.9835], ["C", "2i", 0.1239, 0.6705, 0.9605], ["C", "2i", 0.19, 0.1093, 0.1523], ["C", "2i", 0.2274, 0.1395, 0.0398], ["C", "2i", 0.3628, 0.6734, 0.3573], ["C", "2i", 0.4122, 0.9271, 0.481], ["C", "2i", 0.4212, 0.0591, 0.9796], ["C", "2i", 0.449, 0.1949, 0.5901], ["H", "2i", -0.0271, 0.1746, 0.2897], ["H", "2i", 0.0835, 0.2825, 0.8965], ["H", "2i", 0.2542, 0.583, 0.0035], ["H", "2i", 0.3086, 0.0234, 0.2018], ["H", "2i", 0.4335, 0.1012, 0.8945], ["N", "2i", 0.1551, 0.6987, 0.8529], ["I", "2i", 0.4254, 0.4963, 0.7368], ["F", "2i", 0.1657, 0.7406, 0.2859], ["F", "2i", 0.1859, 0.978, 0.4196], ["F", "2i", 0.2479, 0.6022, 0.4397], ["F", "2i", 0.2452, 0.2586, 0.5224], ["F", "2i", 0.3471, 0.8537, 0.5736], ["F", "2i", 0.3492, 0.12, 0.676]], "relaxed_in": "r²SCAN+rVV10", "starting_structure": "a measured one from the Crystallography Open Database"}, "ground_state": {"method": "r²SCAN+rVV10", "program": "dft", "energy_above_hull_meV_per_atom": 317, "magnetic_order": "none"}, "notes_on_the_results": {"notes": ["Every transition is moved up by 0.68 eV, which makes the least direct gap 3.52 eV, as in HSE06. That is also its band gap.", "The transition across r²SCAN+rVV10's least direct gap, at the zone-boundary point k = (−0.5, 0.5, 0.5), is allowed: its Kane energy 2|p|²/m is 2.65 eV, as a mean over polarisations.", "Some polarisation reaches 1 per μm at 3.52 eV, and at 4.02 eV all of them do, a spread of 0.50 eV. The first polarisation lies at 34° from a and the last at 35° from a, 65° apart.", "Up to 11 eV, the mean ε₂, smoothed by 0.1 eV, has 7 peaks, of which the lowest in energy and the most prominent are 6.1 at 3.6 eV, 4.3 at 5.4 eV, 3.3 at 5.9 eV and 1.8 at 8.0 eV.", "The remaining notes are on the crystal's structure and ground state.", "Its volume ends 9% smaller than in the measured structure from which it began. The calculation leaves out thermal and zero-point expansion."]}, "run_times": {"this_property": ["HSE06 single point with band energies (44 atoms, 20 k-points, bands at 8 k-points): 46 s on 32 vCPUs (Intel Xeon).", "r²SCAN+rVV10 single point with independent-particle optics (44 atoms, 36 k-points, 222 bands, k·p interpolation between the k-points): 32 s on 16 vCPUs (AMD EPYC).", "r²SCAN+rVV10 single point with independent-particle optics (44 atoms, 36 k-points, 1 k-point for the optics, 65 empty bands): 30 s on 16 vCPUs (Intel Xeon).", "Together these used 41 vCPU-minutes."]}}